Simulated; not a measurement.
{"formula": "BePo", "space_group": "F-43m", "property": "second-order optical susceptibility", "method": {"name": "r²SCAN perturbation theory to third order, for the electrons at low frequency with the ions held", "program": "The DFT code for the response and 0.2.0 for the crystal's structure, with our own scripts for the figures over directions", "known_error": "In our tests on 17 crystals with gaps over 1.5 eV in r²SCAN, a main entry was typically 15% from the one measured with infrared light and at worst 3 times it, in NaNO₂, and small entries were far rougher."}, "notes": ["The response has local fields but no excitons, and keeps r²SCAN's own gap, which is about 2.0 eV on its k-mesh, though a mesh can miss the band edges.", "d is half of χ⁽²⁾, in Voigt's notation with x, y and z along a, b and c. Symmetry, and Kleinman's at low frequency, gives the entries that aren't listed, and all change sign in the inverted crystal.", "A powder's d is Kurtz and Perry's root mean square over orientations, which ignores phase matching. The largest d is a size, without its sign.", "A direction in square brackets is a lattice vector's.", "If spin–orbit coupling, which this response leaves out, makes the real gap narrower than r²SCAN's is without it, the electrons' response is probably larger.", "The tests that give the known error had no compound of Po.", "The remaining notes are on the crystal's structure and ground state.", "Nearly all the compounds of Po from which the hull is built are copies of like elements' compounds, so a missing competing phase is likelier than usual.", "Without spin–orbit coupling, the gap in r²SCAN of a compound of Pb, Bi or Po can be far wider than the real one, as it is in PbTe and Bi₂Te₃.", "With spin–orbit coupling a gap in r²SCAN is usually too narrow, so it needn't be nearer the real one than the gap without."], "values": {"powder_d_pm_per_V": 4.3, "largest_d_with_pump_and_harmonic_polarised_alike_pm_per_V": 5.88, "light_polarised_for_that_d": "along [111]", "d_pm_per_V": {"d14": 5.09}, "refractive_index": 2.892, "miller_ratio_pm_per_V": 0.011}, "structure": {"cell": {"a": 5.87}, "sites": [["Be", "4a", 0, 0, 0], ["Po", "4c", 0.25, 0.25, 0.25]], "relaxed_in": "r²SCAN", "starting_structure": "a calculated one from the Materials Cloud three-dimensional crystals database, as copied in the data set Massive Atomic Diversity"}, "ground_state": {"method": "r²SCAN", "program": "dft", "energy_above_hull_meV_per_atom": 0, "magnetic_order": "none"}, "notes_on_the_results": {"notes": ["Miller's ratio is the powder's d over the cube of the mean linear susceptibility. The run bounds its own numerical error at 0.01 pm/V in an entry of d, which leaves out the errors of the cutoff and the PAW data.", "The structure was relaxed with older ones."]}, "run_times": {"this_property": ["r²SCAN DFPT Raman tensors and χ⁽²⁾ with their ground state (2 atoms, 6×6×6 k-mesh, further k-points of its own for the field's response): 14 s on 16 vCPUs (Intel Xeon)."]}}